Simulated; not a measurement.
{"formula": "Cs2Cu2ThSe4", "space_group": "C2/m", "property": "relaxed structure and formation energy", "method": {"name": "r²SCAN+rVV10", "program": "our DFT code"}, "notes": ["A learned potential took the relaxation's first steps, and DFT finished it. No distortion of lower symmetry was looked for, except any that an order of spins or orbitals brings, so the crystal may be unstable against one.", "The values with spin–orbit coupling rest on a further run, with no atom moved. All the others leave it out. In our tests on ThN and ThTe, the coupling raised the formation energy by 0.01 eV per atom in our DFT code, but by 0.06 and 0.03 in VASP.", "The hull is built from a list of measured and predicted phases of these elements, in the same method. Most of those were relaxed by a learned potential and then loosely by DFT, which in a few left the potential's cell as it was.", "In our tests the cohesive energies of 22 transition metals missed by 0.4 eV per atom on average, and a compound carries its elements' errors in proportion.", "In our tests the cohesive energies of Th to Cm missed by up to 1 eV per atom.", "A label such as Se1 counts that element's sites, in the structure's order.", "The formation energy is relative to bcc Cs, fcc Cu, fcc Th and trigonal Se.", "Our list of phases has no other structure of this formula, so none was compared.", "Thorium has no stable isotope, so this crystal is radioactive.", "r²SCAN+rVV10 puts Cu's and Ag's filled d levels too high, so such a compound's gap is typically 0.6 to 1.1 eV too narrow, and can close."], "values": {"formation_energy_eV_per_atom": -1.327, "energy_above_hull_meV_per_atom": 0, "cohesive_energy_eV_per_atom": 4.32, "band_gap_eV": 1.02, "gap_is_direct": true, "least_direct_gap_eV": 1.02, "density_g_per_cm3": 6.15, "volume_Å3_per_atom": 28.24, "magnetic_order": "none", "formation_energy_with_spin_orbit_eV_per_atom": -1.325, "band_gap_with_spin_orbit_eV": 1.01, "least_direct_gap_with_spin_orbit_eV": 1.01, "dimensions_of_bonding": 3, "is_polar": false, "nearest_neighbours_Å": {"Cu–Se": 2.46, "Th–Se": 2.89, "Cs–Se": 3.52}, "neighbours": {"Cs": "7 Se at 3.52 to 3.77 Å", "Cu": "4 Se (1 at 2.46, 2 at 2.50 and 1 at 2.53 Å), 2 Cu at 3.02 Å and 2 Th at 3.44 Å [CuSe₄ tetrahedron, angles 106 to 114°]", "Th": "6 Se (2 at 2.89 and 4 at 2.93 Å) and 4 Cu at 3.44 Å [ThSe₆ octahedron]", "Se1": "3 Cu (2 at 2.50 and 1 at 2.53 Å), 1 Th at 2.89 Å and 3 Cs (2 at 3.52 and 1 at 3.77 Å)", "Se2": "1 Cu at 2.46 Å, 2 Th at 2.93 Å and 4 Cs (2 at 3.57 and 2 at 3.75 Å)"}, "shortest_distances_of_other_pairs_Å": {"Cs–Cu": 3.94}, "lowest_mixture_of_other_formulas": [{"formula": "CsCuThSe3", "space_group": "Cmcm", "share_of_atoms": 0.667, "formation_energy_eV_per_atom": -1.562, "structure_is_by_analogy": true}, {"formula": "CsCuSe", "space_group": "Cmcm", "share_of_atoms": 0.333, "formation_energy_eV_per_atom": -0.83, "structure_is_from": "Alexandria"}], "energy_above_that_mixture_meV_per_atom": -9}, "structure": {"cell": {"a": 15.228, "b": 4.202, "c": 8.364, "beta": 108.24}, "sites": [["Cs", "4i", 0.1411, 0, 0.5622], ["Cu", "4i", 0.3236, 0, 0.0156], ["Th", "2a", 0, 0, 0], ["Se", "4i", 0.1985, 0, 0.1548], ["Se", "4i", 0.4779, 0, 0.2285]], "relaxed_in": "r²SCAN+rVV10", "before_relaxation": {"source": "a calculated one from the Alexandria database", "space_group": "C2/m", "cell": {"a": 15.423, "b": 4.266, "c": 8.498, "beta": 108.34}, "sites": [["Cs", "4i", 0.141, 0, 0.5691], ["Cu", "4i", 0.3256, 0, 0.0154], ["Th", "2a", 0, 0, 0], ["Se", "4i", 0.1978, 0, 0.1522], ["Se", "4i", 0.4799, 0, 0.2254]]}}, "notes_on_the_results": {"notes": ["Through its 4 Se, Cu shares edges with 2 Cu and 2 Th, and corners with 2 Cu (Cu–Se–Cu 114°) and 1 Th. Through its 6 Se, Th shares edges with 4 Cu and 2 Th, and corners with 2 Cu. That count leaves out Cs.", "No moments survive from a start with parallel spins.", "The band gap is direct, at Γ. The valence bands are as high at the zone-boundary point k = (0, 0, 0.5), to within 0.01 eV. Here k is in the reciprocal axes of the conventional cell."], "on_the_method": {"known_error": "On compounds with a large volume per atom in our tests, it missed measured formation enthalpies by 0.06 eV per atom and volumes by 1.7% on average. Its competing phases and elements may have used any of our builds. Put on one zero, their energies agreed within 0.13 meV per atom in nine of ten, but about one magnetic run in fifty ended in another state."}}, "run_times": {"relaxation_and_ground_state": ["The learned potential PET-MAD, first guess at the structure, which DFT may not use (9 atoms): 13 s on 4 vCPUs (AMD EPYC).", "Our DFT code, r²SCAN+rVV10 single point, 3 runs (9 atoms): from 9 s (24 k-points) to 17 s (160 k-points) on 4 vCPUs (Intel Xeon), summing to 38 s.", "Our DFT code, r²SCAN+rVV10 relaxation (9 atoms, 36 k-points, 6 steps): 14 s on 4 vCPUs (Intel Xeon).", "Our DFT code, r²SCAN+rVV10 single point with band energies (9 atoms, 36 k-points, bands at 98 k-points): 7 s on 16 vCPUs (Intel Xeon).", "Our DFT code, r²SCAN+rVV10 single point with band energies (9 atoms, 36 k-points, bands at 38 k-points): 16 s on 4 vCPUs (Intel Xeon).", "Our DFT code, r²SCAN+rVV10+SOC single point with band energies (9 atoms, 24 k-points, bands at 10 k-points): 12 s on 16 vCPUs (Intel Xeon).", "Together these used 10 vCPU-minutes."]}}